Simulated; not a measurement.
{"formula": "Ba3MgSb2O9", "space_group": "P6_3/mmc", "property": "point defect", "of": {"defect": "W on Sb's site"}, "method": {"name": "r²SCAN supercell at one k-point, searched from several starting structures in PBEsol, relaxed in VASP, given its energies by single points in our DFT code, corrected for its size, and set against HSE06's band edges", "program": "VASP 6.6.1 for the supercells' structures, with our DFT code for their energies, our DFT code for the band edges and the permittivity, and pydefect 0.10.1 for the correction", "known_error": "Twenty donors' levels were 0.15 eV from measured ones on average, but the seven deeper than 0.1 eV were 0.4 off and the worst 1.4; formation energies were 0.5 eV off for Schottky and Frenkel pairs, nearly all in halides, and a like calculation of neutral oxygen vacancies was 0.8 eV off. All those tests but the oxygen vacancies' had VASP's energies for the supercells, and not our DFT code's. The cells weren't relaxed again in our DFT code, which would usually change the energies only slightly. A capture's relaxation and emission peak are more sensitive to that."}, "notes": ["Charges from +1 to −1 were calculated, in a supercell of 90 atoms whose images lie 10.1 Å apart. There, at one mean-value k-point, away from Γ, VASP relaxed eleven defect structures with PBEsol, and then, with r²SCAN, the best at each charge that the defect held. A relaxation stops, often at its first step in the second functional, once it is predicted to gain under 4 meV more in the first or 8 meV in the second, and that gain is counted. One that runs out of steps may have up to 50 meV left. The size correction (after Kumagai and Oba) uses a static permittivity of 16 to 20 by axis.", "Where W has a partly filled d or f shell, its levels are less sure, since r²SCAN misplaces such a shell.", "Spin–orbit coupling is left out, though it is strong in the 5d shell of W, so any level or spin that involves that shell is less sure.", "The remaining notes are on the crystal's structure and ground state.", "The gap in r²SCAN is typically 20 to 30% too narrow, by our tests."], "values": {"host_band_gap_eV": 4.82, "stable_charges": [1, 0, -1], "transition_levels": [{"charges": "+1/0", "above_valence_band_eV": 4.09, "below_conduction_band_eV": 0.72}, {"charges": "0/-1", "above_valence_band_eV": 4.31, "below_conduction_band_eV": 0.5}], "formation_energy_with_fermi_level_at_valence_band_top_eV": {"+1": -2.57, "0": 1.52, "-1": 5.84}, "formation_energy_with_fermi_level_in_mid_gap_eV": -0.16, "growth_for_these_energies": {"favours_the_defect": "most", "chemical_potentials_from_elements_at_0_K_eV": {"W": -3.88, "Sb": -0.38}, "in_equilibrium_with": ["solid Ba₂Sb₂O₅ from the Materials Project", "solid BaWO₄ from the Materials Project", "solid Ba₂MgWO₆ from the Materials Project"]}, "unpaired_electrons": {"+1": 0, "0": 1, "-1": 0}, "capture_of_a_carrier": {"charge_before": 0, "captures": "hole", "zero_phonon_line_eV": 4.09, "relaxation_energy_eV": null, "mean_phonon_energy_meV": null, "huang_rhys_factor": null, "classical_barrier_to_nonradiative_capture_eV": null, "emission_peak_if_radiative_eV": null, "emission_width_at_300_K_eV": null}}, "structure": {"cell": {"a": 5.859, "c": 14.459}, "sites": [["Ba", "2b", 0, 0, 0.25], ["Ba", "4f", "1/3", "2/3", 0.0891], ["Mg", "2a", 0, 0, 0], ["Sb", "4f", "1/3", "2/3", 0.6512], ["O", "6h", 0.5185, 0.037, 0.25], ["O", "12k", 0.1692, 0.3384, 0.5837]], "relaxed_in": "r²SCAN", "starting_structure": "a measured one from the Crystallography Open Database"}, "ground_state": {"method": "r²SCAN", "program": "our DFT code", "energy_above_hull_meV_per_atom": 0, "magnetic_order": "none"}, "notes_on_the_results": {"notes": ["Aligned by the mean electrostatic potential, HSE06's valence-band top lies 0.83 eV below r²SCAN's, and its conduction-band bottom 0.29 eV above r²SCAN's, whose gap is 3.70 eV with the supercell's settings. These values leave out spin–orbit coupling, which hardly changes the ground state's gap. Unless it is said below, a deep level stays put while those edges move, so its depth changes by that edge's shift.", "The formation energies and levels are from single points in our DFT code with r²SCAN, at the same k-point, on the structures that VASP relaxed: the perfect cell's and the defect's at charges of +1, 0 and −1. The elements' energies are our DFT code's too, as the chemical potentials are. The structures, the spins, the orbitals that decide which states count and the relaxation that follows a capture are VASP's. So are r²SCAN's own gap and band edges above, and the energy by which the perfect crystal traps a carrier, which therefore compares only roughly with the energies here.", "At a charge of +1, it has 6 O at 1.83 to 2.08 Å, where Sb had 6 O at 1.93 to 2.07 Å. At a charge of 0, with one unpaired electron and 81% of the atoms' spin on one W, it has 6 O at 1.87 to 2.11 Å, where Sb had 6 O at 1.93 to 2.07 Å. At a charge of −1, it has 6 O at 1.92 to 1.96 Å, where Sb had 6 O at 1.93 to 2.07 Å.", "At a charge of 0 the defect can capture a hole from the valence-band top, which frees 4.09 eV. The energy that the atoms then give to phonons is too sensitive to the small forces that were left on the initial structure, so it isn't given, and nor is what follows from it. Any error in HSE06's gap passes into these energies. Transitions within W's own d or f shells weren't calculated. The hole is taken from its band's edge, though by this method it first traps itself in this crystal, by 0.45 eV, which would lower the zero-phonon line by as much.", "O₂ is taken as no richer than at 1000 K and 1 bar, and all else is at 0 K. With the Fermi level less than 2.57 eV above the valence-band top its energy is below zero, so it would form until it had pushed the Fermi level back.", "By this method, the last electron at a charge of −1 is bound hardly more deeply, if at all, than one that traps itself in the perfect crystal, which gains 0.42 eV with its self-interaction avoided. So it may belong or pass to the host, and that charge may not be stable. The charge 0 is stable by only 0.11 eV, which is within this method's error, so it may not be stable at all. Each charge's spin was chosen at a k-point that splits degenerate levels, and in PBEsol unless another came close there, so a higher one may be the true one. Only the nearest neighbours are listed, so longer bonds may be left out. HSE06 often makes so wide a gap too narrow, by a few tenths of an eV or, in the widest, by over 2 eV, so levels may lie further from one edge or both than is given, and one just inside the true gap may be missed. The edges' error also passes into the formation energies of charged states, and of those with a shallow or localised carrier."]}, "run_times": {"this_property": ["Our DFT code, HSE06 single point with band energies (30 atoms, 32 k-points, bands at 1 k-point): 1.9 min on 16 vCPUs (AMD EPYC).", "Our DFT code, r²SCAN single point with band energies (30 atoms, 50 k-points, bands at 4 k-points): 24 s on 4 vCPUs (AMD EPYC).", "Our DFT code, r²SCAN DFPT Γ-point phonons, permittivity and Born charges with their ground state (30 atoms, 32 k-points, further k-points of its own for the field's response): 2.5 min on 16 vCPUs (Intel Xeon).", "pydefect, finite-size charge corrections, 12 runs: 2 to 3 s each on 4 vCPUs (AMD EPYC), summing to 35 s.", "Our DFT code, r²SCAN single point, 4 runs (90 atoms, 1 k-point): from 45 s to 90 s (spin-polarised) on 4 vCPUs (Intel Xeon), summing to 4.0 min.", "Its runs, timed or not, include those on the perfect crystal, and any on an element, but not those behind its hull of competing phases."]}}